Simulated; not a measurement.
{"formula": "BiFeO3", "space_group": "R3c", "property": "core-level binding energy in X-ray photoemission", "of": {"line": "Bi 4f7/2"}, "method": {"name": "r²SCAN+U (U = 2.5 eV on Fe) without the valence electrons' spin–orbit coupling, with a core electron taken out of one atom in a supercell of 80 atoms, and the valence electrons relaxed (ΔSCF)", "program": "dft", "known_error": "We have set no line with a U against a measurement. Without one, r²SCAN's own energies in crystals with a gap were usually too high, by up to 1.3 eV for a 1s line and 3.8 for others."}, "notes": ["The spins were started in the crystal's antiferromagnetic order.", "Counted from the valence band's top, an energy tells as much of that top as of the atom's charge, and a spectrum that is counted from the Fermi level would lie higher.", "The energies are the calculation's own, with no measured line to set their scale. In the supercell, the DFT code's search for a lower state of the electrons was off. Satellites, vibrations and surfaces are left out.", "The remaining notes are on the crystal's structure and ground state.", "In our tests on oxides, the gap in r²SCAN with a U missed measured ones by 0.5 eV on average, and was about as often too wide as too narrow.", "r²SCAN+U can choose the wrong magnetic order, or give one to a crystal that really has none."], "structure": {"cell": {"a": 5.587, "c": 13.907}, "sites": [["Bi", "6a", 0, 0, 0], ["Fe", "6a", 0, 0, 0.2207], ["O", "18b", 0.1094, 0.352, 0.2853]], "relaxed_in": "r²SCAN+U (U = 2.5 eV on Fe)", "starting_structure": "a measured one from the Crystallography Open Database"}, "values": {"binding_energy_from_the_valence_band_top_eV": 157.11, "counted_from": "the valence band's top"}, "ground_state": {"method": "r²SCAN+U", "program": "dft", "energy_above_hull_meV_per_atom": 4, "magnetic_order": "antiferromagnetic"}, "notes_on_the_results": {"notes": ["The same calculation in plain r²SCAN gives 157.31 eV.", "The hole leaves the supercell charged. The DFT code adds 0.25 eV for its periodic images, with the electrons' permittivity of 7.5 to 8.5 that it gives in PBEsol+U."]}, "run_times": {"this_property": ["r²SCAN+U single point (10 atoms, 72 k-points, spin-polarised): 11 s on 4 vCPUs (AMD EPYC).", "PBEsol+U DFPT permittivity and Born charges with their ground state (10 atoms, 196 k-points, 256-point k-mesh for the field's response in a reduced basis, spin-polarised): 2.9 min on 16 vCPUs (AMD EPYC).", "pydefect, image-charge correction: 3 s on 4 vCPUs (AMD EPYC).", "r²SCAN+U ΔSCF core-level binding energy from a ground state and a core-hole run (80 atoms, 9 k-points, spin-polarised): 2.8 min on 16 vCPUs (AMD EPYC).", "r²SCAN single point (10 atoms, 72 k-points, spin-polarised): 13 s on 4 vCPUs (AMD EPYC).", "r²SCAN ΔSCF core-level binding energy from a ground state and a core-hole run (80 atoms, 9 k-points, spin-polarised): 2.5 min on 16 vCPUs (AMD EPYC).", "Together these used 2.2 vCPU-hours."]}}